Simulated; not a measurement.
{"film": "amorphous In–Ga–Zn oxide (In:Ga:Zn = 1:3:6)", "defect": "one added H", "method": "Plane-wave PAW DFT in VASP 6.6.1, with the potentials In_d, Ga_d_GW, Zn, O and H, at 450 eV, in a periodic amorphous cell of about 72 metal atoms, made self-consistent at the one k-point (¼, ¼, ¼). Each run begins with a rough one in PBEsol, which in a charged cell gives a BRMIX warning, as it starts from neutral atoms. Every run is a single point at a structure that r²SCAN relaxed in our DFT code, in a cell that a learned potential had quenched. A defect's structure is a minimum from a search about one site. It needn't be the lowest there, nor its charge the stable one. The cell has one defect for about 100 O, and a uniform background cancels any charge. Its O are matched to the perfect film's by the least movement, which also names any vacant site, and a distance from the defect is from the nearest of that site and its H. r²SCAN and LAK are meta-GGAs, and HSE06 is a screened hybrid. A quadrupole coupling, as NMR sees it, is C_Q = eQV_zz/h, where V_zz is the largest principal value in size of the electric field gradient at the nucleus, with the atoms at rest and no spin. η is that tensor's asymmetry, from 0 to 1, and near 1 the sign of C_Q means little. Q is 2.85783 for ²H, −25.58 for ¹⁷O, 772 for ¹¹⁵In, 107 for ⁷¹Ga and 122 for ⁶⁷Zn, in mb (Pyykkö, Mol. Phys. 116, 1328, 2018), the last good to 8%. The cores are frozen, so their polarisation is left out. The atoms described are any H, any hydroxyl's O, the nearest metal to any H on metal and, where electrons are trapped, the nearby metal or pair of metals whose spheres gain most s electrons in r²SCAN. Beside an H, those must also match the metals that hold the electrons in our DFT code. If that leaves no O or no metal, the most changed one is added, which is that within 4 Å whose 1s level the defect moves most, up or down. In, Ga and Zn count as bonded to O within 2.65, 2.35 and 2.5 Å, and to H within 2.45, 2.2 and 2.25, and H to O within 1.3.", "film's_making": "The film is modelled by 8 cubic, periodic and stoichiometric cells of 154 atoms, with no surface and no hydrogen of their own. A learned potential cooled each from a melt, at 10 K/ps from 1,900 to 700 K, at no pressure. r²SCAN relaxed the cells to zero pressure, though a cube keeps a shear stress of about 1 GPa, and aged them: it put a vacancy (neutral, and +2) or a proton at each O, or a hydride beside each metal atom, relaxed, undid that and relaxed again, and kept any form that was over 0.04 eV lower with no O–O or metal–metal bond. A wider search can still find lower ones. A sputtered or ALD film isn't made so, and its structure may differ.", "known_errors": "Against PySCF's r²SCAN with all electrons in 11 small molecules, the gradients at In, Ga and Zn were on average 10 to 12% too small with the usual potentials, and 2 to 4% with semicore ones, which free the next s and p shells. With either they were about 4% too small at O, and 3% too large at H. In four cells of amorphous InGaZnO₄, semicore potentials raised In's by 10%, Ga's by 9% and Zn's by 4%. No value here is corrected for that. In five defects' cells with the usual potentials, a cutoff of 600 eV or four k-points moved an element's in r²SCAN by under 1% on average. No larger cell was tried, and no second code has repeated a film.", "lab_check": "Against seven measured couplings of Zn, Ga and O in crystalline oxides and hydroxides, r²SCAN's median miss was 20%, which misses our bar of 15%, LAK's 20% and HSE06's 18%. r²SCAN's were 20 to 26% too small at three Ga, 43% at the one Zn, and up to 17% too large at three O. With semicore potentials, which we tried afterwards, its median miss was 18%. We found none at In or H, or in a film.", "series": "Quadrupole couplings: added H atoms in amorphous In–Ga–Zn oxide (In:Ga:Zn = 1:3:6)", "cell": {"name": "cell 1, site 139", "atoms_with_no_defect": "In7 Ga21 Zn42 O84", "side_Å": 12.53, "film's_density_g/cm³": 5.44}, "charge": "−1", "hydrogen_is": "H on metal", "atoms_within_4_Å_of_the_defect_or_described_below,_by_their_numbers_in_this_cell,_xyz_in_Å": "H 154: 0.00 0.00 0.00; Ga 12: 1.24 -0.80 0.55; In 6: -2.34 0.06 -0.68; O 87: -1.56 1.99 -0.11; O 94: 2.66 0.44 0.24; O 106: -1.86 -1.95 -0.53; O 73: 1.14 -2.54 -0.04; Zn 28: -0.10 2.72 0.97; O 95: 1.30 -1.04 2.40; Ga 7: -0.27 -2.64 -1.26; Ga 20: 2.23 1.66 -1.21; O 119: 0.75 1.66 2.44; Ga 9: -0.04 0.02 3.13; O 112: 1.16 2.94 -0.53; O 98: 2.08 0.55 -2.57; O 139: -1.78 -0.51 2.89; O 100: -2.03 0.52 -2.72; O 109: 0.22 -1.95 -2.86; Zn 59: 2.67 1.43 2.00; O 125: -3.64 0.65 0.89; Ga 16: -3.04 2.42 0.92", "about_this_form": ["This form came from a search for H on metal, which usually isn't the lowest at this charge: in r²SCAN a hydroxyl beside a metal–metal bond is often lower."], "nuclei": [{"nucleus": "²H of atom 154", "is": "an H on metal", "neighbours_(and_how_many_O_each_metal_has)": "Ga at 1.57 Å (3 O), In at 2.44 Å (5 O); nearest O at 2.53 and 2.70 Å", "C_Q_MHz": {"r²SCAN": 0.077, "LAK": 0.08, "HSE06": 0.078}, "η": {"r²SCAN": 0.05, "LAK": 0.05, "HSE06": 0.04}}, {"nucleus": "¹⁷O of atom 94", "is": "the most changed O within 4 Å", "neighbours_(and_how_many_O_each_metal_has)": "Ga at 1.91 Å (3 O), Ga at 1.94 Å (4 O), Zn at 2.02 Å (4 O), Zn at 2.04 Å (5 O)", "from_the_defect_Å": 2.7, "in_the_perfect_film": "Ga at 1.85 Å (4 O), Ga at 1.96 Å (4 O), Zn at 2.05 Å (4 O), Zn at 2.13 Å (5 O)", "moved_from_there_Å": 0.06, "in_the_perfect_film_in_r²SCAN": {"C_Q_MHz": -3.62, "η": 0.24}, "C_Q_MHz": {"r²SCAN": -2.31, "LAK": -2.22, "HSE06": -2.42}, "η": {"r²SCAN": 0.29, "LAK": 0.27, "HSE06": 0.32}}, {"nucleus": "⁷¹Ga of atom 12", "is": "the nearest metal to an H on metal", "neighbours": "O at 1.84, 1.87 and 1.91 Å; H at 1.57 Å; nearest metal Ga at 2.98 Å", "from_the_defect_Å": 1.57, "in_the_perfect_film": "O at 1.81, 1.85, 1.87 and 1.91 Å; nearest metal Zn at 2.79 Å", "moved_from_there_Å": 0.95, "in_the_perfect_film_in_r²SCAN": {"C_Q_MHz": -15.9, "η": 0.68}, "C_Q_MHz": {"r²SCAN": 19.4, "LAK": 19.1, "HSE06": 20.0}, "η": {"r²SCAN": 0.72, "LAK": 0.73, "HSE06": 0.72}}], "other_atoms_within_4_Å": {"columns": "the atom (and its neighbours), its distance from the defect in Å, C_Q in MHz in the perfect film in r²SCAN, the same here in r²SCAN, LAK and HSE06, and η here in r²SCAN", "rows": ["In 6 (5 O and 1 H, was 5 O) 2.44 240 302 301 320 0.41", "O 87 (InGaZn) 2.53 4.05 3.35 3.06 3.54 0.90", "O 106 (InGaZn) 2.75 5.11 5.21 4.84 5.43 0.55", "O 73 (Ga2Zn) 2.78 5.80 5.37 4.94 5.58 0.26", "Zn 28 (4 O) 2.89 -14.7 -14.0 -14.1 -14.6 0.80", "O 95 (Ga2Zn) 2.92 5.14 5.28 5.00 5.42 0.29", "Ga 7 (4 O) 2.94 14.9 15.7 15.7 16.3 0.14", "Ga 20 (4 O) 3.03 -33.2 -28.0 -28.1 -29.4 0.63", "O 119 (GaZn3) 3.05 -2.56 -2.32 -2.32 -2.33 0.80", "Ga 9 (4 O) 3.13 20.9 22.5 22.5 23.4 0.47", "O 112 (Ga2Zn) 3.20 4.90 4.93 4.63 5.11 0.78", "O 98 (Ga2) 3.35 -5.08 5.06 4.77 5.23 0.97", "O 139 (InGaZn) 3.43 5.91 5.73 5.48 5.90 0.89", "O 100 (InGaZn) 3.44 5.73 5.87 5.44 6.09 0.39", "O 109 (GaZn2) 3.47 5.11 4.80 4.46 4.98 0.38", "Zn 59 (4 O) 3.63 -18.4 -17.2 -17.5 -17.9 0.55", "O 125 (InGaZn) 3.81 4.53 4.53 4.26 4.73 0.77", "Ga 16 (4 O) 3.99 12.4 10.2 10.2 10.3 0.74"]}, "run_times": ["r²SCAN ground state, with core levels and field gradients, in VASP, 2 runs (154 to 155 atoms): 414 to 491 s each on 16 vCPUs (AMD EPYC, Intel Xeon).", "LAK ground state, with core levels and field gradients, in VASP (155 atoms): 684 s on 16 vCPUs (AMD EPYC).", "HSE06 ground state, with core levels and field gradients, in VASP (155 atoms): 3,233 s on 16 vCPUs (AMD EPYC)."]}